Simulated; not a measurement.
{"formula": "LiNbCl6", "space_group": "R-3", "property": "point defect", "of": {"defect": "Mo on Nb's site"}, "method": {"name": "HSE06 supercell at one k-point, with the atoms held where r²SCAN+rVV10 left them after a search in PBEsol, and corrected for its size", "program": "VASP 6.6.1, with our DFT code for the band gap and the permittivities, and pydefect 0.10.1 for the correction"}, "notes": ["Charges from +1 to −3 were calculated, in a supercell of 48 atoms whose images lie 10.9 Å apart. There, at one mean-value k-point, away from Γ, VASP relaxed 17 defect structures with PBEsol, and then, with r²SCAN+rVV10, the best at each charge that the defect held. A relaxation stops, often at its first step in the second functional, once it is predicted to gain under 4 meV more in the first or 8 meV in the second, and that gain is counted. One that runs out of steps may have up to 50 meV left. The size correction (after Kumagai and Oba) uses a static permittivity of 13.7 to 18.7 by axis.", "VASP then ran HSE06 on five of the defect's structures and on the perfect cell, with the atoms held. Those are the states that were stable in r²SCAN or might become so, with any other spin that lay lowest in PBEsol but that neither of the two could hold, and the hybrid hasn't tested any other charge. The valence-band top is the perfect cell's highest level, moved by r²SCAN's step from its k-point to the true top, and the gap of 3.1 eV is HSE06's by our DFT code.", "Where Mo has a partly filled d or f shell, its levels are less sure, since its structures and spins come from semilocal functionals, and a hybrid too can misplace such a shell.", "Each charge's spin was chosen at a k-point that splits degenerate levels, and in PBEsol unless another came close there, so a higher one may be the true one. Only the nearest neighbours are listed, so longer bonds may be left out.", "The remaining notes are on the crystal's structure and ground state.", "The gap of a halide in r²SCAN+rVV10 is typically 25 to 35% too narrow, by our tests."], "caution": "Some of these results are doubtful; see the notes after them.", "values": {"host_band_gap_eV": 3.13, "stable_charges": [1, 0, -1], "further_charges_may_be_stable": true, "transition_levels": [{"charges": "+1/0", "above_valence_band_eV": 1.29, "below_conduction_band_eV": 1.84}, {"charges": "0/-1", "above_valence_band_eV": 2.1, "below_conduction_band_eV": 1.03}]}, "structure": {"cell": {"a": 6.137, "c": 16.871}, "sites": [["Li", "3a", 0, 0, 0], ["Nb", "3b", 0, 0, 0.5], ["Cl", "18f", 0, 0.3153, 0.5805]], "relaxed_in": "r²SCAN+rVV10", "starting_structure": "a calculated one from the Alexandria database"}, "ground_state": {"method": "r²SCAN+rVV10", "program": "our DFT code", "energy_above_hull_meV_per_atom": 21, "magnetic_order": "none"}, "notes_on_the_results": {"notes": ["The perfect crystal gains by a distortion that a defect or a carrier set off in another calculation, so it is probably unstable at 0 K, and these numbers are for the undistorted form.", "As the Fermi level rises through the gap, the defect's charge goes from +1 to 0, then −1. (+1/0) lies 1.29 eV above the valence-band top and 1.84 eV below the conduction-band bottom. (0/−1) lies 2.10 eV above the valence-band top and 1.03 eV below the conduction-band bottom.", "Counting from the valence-band top, the study from r²SCAN+rVV10's energies, in the same gap, has (+1/0) at 1.60 eV; (0/−1) at 2.32 eV; (−1/−2) at 3.10 eV.", "At a charge of +1, it has 6 Cl at 2.30 Å, where Nb had 6 Cl at 2.36 Å. At a charge of 0, with one unpaired electron and 94% of the atoms' spin on one Mo, it has 6 Cl at 2.33 Å, where Nb had 6 Cl at 2.36 Å. At a charge of −1, with two unpaired electrons and 96% of the atoms' spin on one Mo, it has 6 Cl at 2.39 Å, where Nb had 6 Cl at 2.36 Å.", "At a charge of −3 the run of a structure that isn't among the stable ones in r²SCAN didn't finish soundly, and is left out.", "HSE06 often makes so wide a gap too narrow, by a few tenths of an eV or, in the widest, by over 2 eV, so levels may lie further from one edge or both than is given, and one just inside the true gap may be missed."], "on_the_method": {"known_error": "Twenty donors' levels were 0.13 eV from measured ones on average, but the eight deeper than 0.1 eV were 0.3 off and the worst 1.2."}}, "run_times": {"this_property": ["Our DFT code, r²SCAN single point, 2 runs (8 atoms): 3 s (4×4×4 k-mesh) and 5 s (6×6×6 k-mesh) on 4 vCPUs (Intel Xeon).", "Our DFT code, r²SCAN single point with band energies, 4 runs (8 atoms): from 4 s (4×4×4 k-mesh, bands at 26 k-points) to 5 s (4×4×4 k-mesh, bands at 30 k-points) on 4 vCPUs (Intel Xeon), summing to 18 s.", "Our DFT code, HSE06 single point with band energies (8 atoms, 4×4×4 k-mesh, bands at 3 k-points): 22 s on 16 vCPUs (AMD EPYC).", "Our DFT code, r²SCAN DFPT Γ-point phonons, permittivity and Born charges with their ground state (8 atoms, 98 k-points, further k-points of its own for the field's response): 18 s on 16 vCPUs (AMD EPYC).", "pydefect, finite-size charge corrections, 22 runs: 2 to 3 s each on 4 vCPUs (AMD EPYC), summing to 49 s.", "Its runs, timed or not, include those on the perfect crystal, and the semilocal search for the defect's structures."]}}